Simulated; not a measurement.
{"formula": "Ti6BiN", "space_group": "R-3m", "property": "plasma frequency and Fermi velocity", "method": {"name": "r²SCAN", "program": "The DFT code and BoltzTraP2 26.3.1", "known_error": "In our tests on 28 metals, its plasma frequencies missed the measured ones by 13% in the median and were mostly too high, most of all in the magnets Fe and FeSn, at 1.7 and 2.6 times the measured."}, "notes": ["BoltzTraP2 interpolated the bands from 504 irreducible k-points. The sums over the Fermi surface are at 300 K, without spin–orbit coupling. The plasma frequency is Drude's, unscreened. All electrons are taken to have one mean free path λ, which isn't calculated. Correlations that make electrons heavier are left out."], "values": {"plasma_frequency_eV": 2.56, "rms_fermi_velocity_1e5_m_per_s": 2.45, "resistivity_times_mean_free_path_1e-16_ohm_m2": 20.1, "lowest_plasma_frequency_eV": 2.26, "highest_plasma_frequency_eV": 3.08, "resistivity_times_mean_free_path_along_best_axis_1e-16_ohm_m2": 13.7, "resistivity_times_mean_free_path_along_worst_axis_1e-16_ohm_m2": 26.4}, "structure": {"cell": {"a": 8.053, "c": 7.013}, "sites": [["Ti", "18h", 0.1269, 0.8731, 0.6489], ["Bi", "3a", 0, 0, 0], ["N", "3b", 0, 0, 0.5]], "relaxed_in": "r²SCAN", "starting_structure": "a calculated one from the Alexandria database"}, "ground_state": {"method": "r²SCAN", "program": "dft", "energy_above_hull_meV_per_atom": 74, "magnetic_order": "none"}, "notes_on_the_results": {"notes": ["The plasma frequency is 2.26 eV in the ab plane and 3.08 along c, with a root mean square of 2.56. On their own k-mesh, these sums have 0.69 states per eV and atom at the Fermi level.", "The resistivity times λ is 26.4 × 10⁻¹⁶ Ω m² in the ab plane and 13.7 along c, with a harmonic mean of 20.1."]}, "run_times": {"this_property": ["r²SCAN single point with band energies, 2 runs (8 atoms, 325 k-points): 14 s (bands at 85 k-points) and 18 s (bands at 175 k-points) on 4 vCPUs (AMD EPYC).", "r²SCAN single point with band energies, 3 runs (8 atoms, 325 k-points): from 12 s (bands at 320 k-points) to 26 s (bands at 504 k-points) on 16 vCPUs (AMD EPYC), summing to 55 s.", "BoltzTraP2, band interpolation and Boltzmann transport, 3 runs (8 atoms, 5 bands): from 4 s (85 irreducible k-points) to 5 s (504 irreducible k-points) on 4 vCPUs (AMD EPYC), summing to 13 s.", "Together these used 18 vCPU-minutes."]}}